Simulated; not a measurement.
{"formula": "Cr2CoNi9", "space_group": "P4/mmm", "property": "optical response and colour of a metal", "method": {"name": "r²SCAN", "program": "our DFT code", "known_error": "In our tests on 21 metals, its reflectance near 633 nm missed the measured one by 4 percentage points in the median, but by 19 to 28 in copper, TiN and AuAl₂, and in an earlier test by 38 in VN."}, "notes": ["The spectrum is that of independent particles, without local fields or spin–orbit coupling. The free electrons' damping isn't calculated, but taken as 0.1 eV. The transitions between bands are smeared by 0.1 eV, and their lifetimes, which would smooth peaks and dips, are left out.", "A reflectance is a flat surface's at normal incidence, and the colour is that of its mirror reflection in daylight. They and ε are means over polarisations. The film is free-standing and has that mean ε, and the sunlight is AM1.5G. The sphere is far smaller than the wavelength, and a value for a range is a mean over photon energy.", "These are the figures of the magnetic order that is given, and can change much with that order. The plasma energy and colour can be far off if the moments are false.", "The lowest plasmon is taken as the first energy at which ε₁ rises through zero with an ε₂ under 2, or under 5 if that zero is sharp. The strongest peak of energy loss can lie far higher. Over 8 eV ε₁ often grazes zero, so the plasmon can be many eV wide, and another zero could have counted. Its energy hasn't been tested against measurement.", "The remaining notes are on the crystal's structure and ground state.", "r²SCAN puts the magnetic metals Cr, Fe and Co too low in energy beside many of their compounds, so one that has been made can seem unstable, most of all where that element is among its competing phases.", "r²SCAN can give a metal moments that are too large, or that the real one lacks, and can choose the wrong order."], "values": {"unscreened_plasma_energy_of_free_electrons_eV": 3.42, "least_unscreened_plasma_energy_over_polarisations_eV": 2.55, "polarisation_of_plasmon_and_onset": "across c", "lowest_plasmon_eV": 11.62, "interband_onset_eV": null, "reflectance_percent": {"450 nm": 64, "550 nm": 61, "633 nm": 64, "650 nm": 65}, "permittivity_at_633_nm": {"ε1": -9.3, "ε2": 23}, "interband_ε2": {"0.5 eV": 101, "0.75 eV": 74, "1 eV": 58, "1.25 eV": 55, "1.5 eV": 38, "2 eV": 22, "3 eV": 16, "5 eV": 5.8}, "plasmonic_quality_−ε1/ε2_at_633_nm": 0.41, "colour_CIELAB": {"L*": 83, "a*": 2, "b*": -2, "C*": 3}, "sunlight_absorbed_by_an_opaque_piece_percent": 31, "daylight_through_a_10_nm_film_percent": 18, "width_of_hyperbolic_range_eV": 0.0, "absorption_of_a_small_sphere_in_water_um2_per_um3": {"400 to 700 nm": 12, "700 to 1350 nm": 3.1}, "mean_interband_ε2_from_800_to_2500_nm": 63}, "structure": {"cell": {"a": 3.524, "c": 10.582}, "sites": [["Cr", "2g", 0, 0, 0.3338], ["Co", "1a", 0, 0, 0], ["Ni", "1c", 0.5, 0.5, 0], ["Ni", "2e", 0, 0.5, 0.5], ["Ni", "2h", 0.5, 0.5, 0.3308], ["Ni", "4i", 0, 0.5, 0.1617]], "relaxed_in": "r²SCAN", "starting_structure": "a calculated one from the Alexandria database"}, "ground_state": {"method": "r²SCAN", "program": "our DFT code", "energy_above_hull_meV_per_atom": 32, "magnetic_order": "ferromagnetic"}, "repeats": [{"of": "a metal's optical spectrum", "report": ["Where the record gives no value, any figure that this repeat has for it isn't a value either.", "Optical spectrum by independent particles, in VASP with r²SCAN, on the structure that r²SCAN relaxed in our DFT code, without local fields or spin–orbit coupling. It takes from our DFT code what the highest bands add to ε₁. The free electrons' damping isn't calculated, but taken as 0.1 eV. VASP smears the transitions by 0.25 eV, against 0.1 in our DFT code, so more of the lowest ones' absorption can show at 0.5 eV. VASP's usual k-meshes left some of the spectrum's values unsettled, so they are all from a denser run.", "The free electrons' plasma energy is 3.54 eV (3.9 across c and 2.7 along c). The plasmon is given for light polarised across c, where the crystal conducts best. That polarisation's ε₁ first rises through zero at 10.67 eV, but with an ε₂ of 2.1 that is too damped to count as a plasmon. With such a loss a zero counts only if its width is under a fifth of its energy, and this one's width is 8.12 eV. The lowest zero that is sharp, or has little loss, is the plasmon at 11.58 eV.", "The transitions between bands give a mean ε₂ of 124 at 0.5 eV, 60 at 1 eV, 23 at 2 eV, 16 at 3 eV and 5.7 at 5 eV. Up to 8 eV, it has a peak of 7.0 at 5.5 eV. For light polarised across c, their ε₂ is already over 1 at 0.3 eV, the lowest energy that is looked at, so no onset is given. A clear window, in which it stays under 1 just above the plasmon, is looked for only where the plasmon lies under 5 eV.", "At 633 nm (1.96 eV) the mean ε is −9.2 + 24i, so that −ε₁/ε₂ is 0.38, and a flat surface reflects 64%, as a mean over polarisations. By axis it reflects 63% across c and 68% along c, a contrast of 6 points by the unrounded values.", "It reflects 63% at 450 nm, 62% at 550 nm and 65% at 650 nm. In daylight that is a lightness L* of 83, with a* = 1 (red is positive and green negative) and b* = −1 (yellow is positive and blue negative), for a chroma of 1.", "An opaque piece absorbs 32% of sunlight (AM1.5G), and a free film 10 nm thick, with its ε averaged over directions, would pass 18% of daylight.", "A sphere of it in water, far smaller than the wavelength, has a cross-section for absorption, in μm² for each μm³, of 12 from 400 to 700 nm and 3.1 from 700 to 1350 nm, as means over photon energy. It has no strong, clear peak between 0.5 and 5 eV, but rises to 90 by 5 eV. The sphere's plasmon needs ε₁ near −3.5 and a small ε₂.", "From 800 to 2500 nm the transitions between bands give a mean ε₂ of 64. Within that range their ε₂ is 124 at 0.5 eV, 72 at 0.75 eV, 60 at 1 eV, 54 at 1.25 eV and 40 at 1.5 eV.", "Between 0.3 and 8 eV, ε₁ has opposite signs for two polarisations over no range that is 0.05 eV wide, so it isn't hyperbolic.", "These values are from the mean of the spectra on several k-meshes, whose plasma energies are 3.5, 3.5 and 3.6 eV."]}], "notes_on_the_results": {"notes": ["The free electrons' plasma energy is 3.42 eV (3.8 across c and 2.6 along c). The plasmon is given for light polarised across c, where the crystal conducts best. That polarisation's ε₁ first rises through zero at 10.69 eV, but with an ε₂ of 2.0 that is too damped to count as a plasmon. With such a loss a zero counts only if its width is under a fifth of its energy, and this one's width is 5.87 eV. The lowest zero that is sharp, or has little loss, is the plasmon at 11.62 eV.", "Up to 8 eV, the mean ε₂ of the transitions between bands has a local peak of 7.5 at 5.5 eV. For light polarised across c, the ε₂ of the transitions between bands is already over 1 at 0.3 eV, the lowest energy that is looked at, so no onset is given. A clear window, in which it stays under 1 just above the plasmon, is looked for only where the plasmon lies under 5 eV.", "At 633 nm, depending on the polarisation, it reflects 63% across c and 67% along c, a contrast of 4 points.", "The absorption of a small sphere of it in water has no strong, clear peak between 0.5 and 5 eV, but rises to 91 μm² per μm³ by 5 eV. The sphere's plasmon needs ε₁ near −3.5 and a small ε₂."]}, "run_times": {"this_property": ["Our DFT code, r²SCAN single point with independent-particle optics (12 atoms, 726 k-points, 363-point k-mesh for the optics, 215 bands, k·p interpolation between the k-points, spin-polarised): 1.9 min on 16 vCPUs (AMD EPYC)."]}}